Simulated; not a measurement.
{"formula": "AgMgPuCl6", "space_group": "P-31c", "property": "electric field gradients and quadrupole couplings", "method": {"name": "r²SCAN+U (U = 1 eV on Pu)", "program": "dft", "known_error": "In our tests on 74 crystals, none a known magnet or with a U, 83 quadrupole couplings lay typically 10% from the measured ones, but small ones can be far off, and in four salts with nearly degenerate d orbitals Fe's Mössbauer splittings were mostly 1.6 to 3 times too large."}, "notes": ["The gradients are for atoms at rest. Vzz is the tensor's principal value of largest size. A coupling is the size of eQVzz/h, for the isotope's tabulated quadrupole moment Q (Stone, IAEA, INDC(NDS)-0833, 2021).", "Spin–orbit coupling is left out, which can move the gradients at and beside Pu. In our tests it moved some heavy elements' by next to nothing, and Bi's in Bi₂Se₃ by over half.", "The remaining notes are on the crystal's structure and ground state.", "r²SCAN+U can choose the wrong magnetic order, or give one to a crystal that really has none."], "caution": "Some of these results are doubtful; see the notes after them.", "structure": {"cell": {"a": 6.72, "c": 11.866}, "sites": [["Ag", "2b", 0, 0, 0], ["Mg", "2c", "1/3", "2/3", 0.25], ["Pu", "2d", "2/3", "1/3", 0.25], ["Cl", "12i", 0.0256, 0.3598, 0.1289]], "relaxed_in": "r²SCAN+U (U = 1 eV on Pu)", "starting_structure": "a calculated one from the Alexandria database"}, "values": {"sites": {"Ag": {"Vzz_1e21_V_per_m2": -0.37, "asymmetry": 0.6}, "Mg": {"Vzz_1e21_V_per_m2": 0.026, "asymmetry": 0.81, "isotope": "25Mg", "quadrupole_coupling_size_MHz": 0.124, "highest_NQR_line_MHz": 0.034}, "Pu": {"Vzz_1e21_V_per_m2": null}, "Cl": {"Vzz_1e21_V_per_m2": -6.72, "asymmetry": 0.55, "isotope": "35Cl", "quadrupole_coupling_size_MHz": 13.3, "highest_NQR_line_MHz": 6.97}}}, "ground_state": {"method": "r²SCAN+U", "program": "dft", "energy_above_hull_meV_per_atom": 40, "magnetic_order": "ferromagnetic", "kind_of_order_is_decided_in_this_method": false}, "notes_on_the_results": {"notes": ["In 10²¹ V/m², Vzz comes out as +18.2 (asymmetry 0.23) at Pu. That isn't given as a value, since the f shell may be partly filled, and this calculation can't be relied on for which of its orbitals are filled.", "By Löwdin's projections, Cl's p orbital along the axis of Vzz holds 1.90 electrons, and the two across it 1.82 each on average. These counts move charge from anions to cations, so they compare only between sites with like neighbours, and to about 0.03 electron. In our tests an imbalance of under 0.2 electron followed the gradient poorly.", "The gradients are those of the magnetic state, whose order, uneven filling of the orbitals or slight distortion can give a site a gradient or an asymmetry that the structure's symmetry forbids. Where it makes a site's atoms differ, the largest is given. Vzz runs from −6.72 to −6.35 at Cl. An NQR line leaves out the hyperfine field of that order, which would split it.", "Where the asymmetry is near 1, Vzz's sign and axis say little.", "The remaining notes are on the crystal's structure and ground state.", "The ground state's moments on plutonium are the spins alone, without the orbital moments that spin–orbit coupling brings. The real moments on plutonium, and their order, may be quite different, or they may vanish.", "The magnetic order is undecided, since the lowest states are too close to rank with confidence.", "An order of the f orbitals strains the crystal by up to 0.5%, which is averaged out in the structure that is given.", "The electrons with a U may settle in several states, and this is the lowest that a search found in this cell."]}, "run_times": {"this_property": ["r²SCAN+U single point with electric field gradients (18 atoms, 108 k-points, spin-polarised): 1.8 min on 16 vCPUs (Intel Xeon).", "r²SCAN+U single point (18 atoms, 108 k-points, spin-polarised): 92 s on 16 vCPUs (Intel Xeon).", "Together these used 53 vCPU-minutes."]}}